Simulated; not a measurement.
{"formula": "ZrPdGa", "space_group": "Pnma", "property": "plasma frequency and Fermi velocity", "method": {"name": "r²SCAN", "program": "The DFT code and BoltzTraP2 26.3.1", "known_error": "In our tests on 28 metals, its plasma frequencies missed the measured ones by 13% in the median and were mostly too high, most of all in the magnets Fe and FeSn, at 1.7 and 2.6 times the measured."}, "notes": ["BoltzTraP2 interpolated the bands from 636 irreducible k-points. The sums over the Fermi surface are at 300 K, without spin–orbit coupling. The plasma frequency is Drude's, unscreened. All electrons are taken to have one mean free path λ, which isn't calculated. Correlations that make electrons heavier are left out."], "values": {"plasma_frequency_eV": 2.88, "rms_fermi_velocity_1e5_m_per_s": 3.81, "resistivity_times_mean_free_path_1e-16_ohm_m2": 24.0, "lowest_plasma_frequency_eV": 1.42, "highest_plasma_frequency_eV": 4.54, "resistivity_times_mean_free_path_along_best_axis_1e-16_ohm_m2": 9.99, "resistivity_times_mean_free_path_along_worst_axis_1e-16_ohm_m2": 85.5}, "structure": {"cell": {"a": 7.128, "b": 3.61, "c": 16.394}, "sites": [["Zr", "4c", 0.0485, 0.25, 0.2146], ["Zr", "4c", 0.146, 0.25, 0.4386], ["Pd", "4c", 0.245, 0.25, 0.0613], ["Pd", "4c", 0.2507, 0.25, 0.8102], ["Ga", "4c", 0.0168, 0.25, 0.9341], ["Ga", "4c", 0.117, 0.25, 0.658]], "relaxed_in": "r²SCAN", "starting_structure": "a calculated one from the Materials Cloud three-dimensional crystals database, as copied in the data set Massive Atomic Diversity"}, "ground_state": {"method": "r²SCAN", "program": "dft", "energy_above_hull_meV_per_atom": 91, "magnetic_order": "none"}, "notes_on_the_results": {"notes": ["The plasma frequency is 4.54 eV along b, 1.49 along a and 1.42 along c, with a root mean square of 2.88. On their own k-mesh, these sums have 0.38 states per eV and atom at the Fermi level.", "The resistivity times λ is 9.99 × 10⁻¹⁶ Ω m² along b, 74.6 along a and 85.5 along c, with a harmonic mean of 24.0.", "The remaining notes are on the crystal's structure and ground state.", "The crystal lies 91 meV per atom above another structure of this formula, one built by analogy with a form of HfPdGe, in space group P2_1/m."]}, "run_times": {"this_property": ["r²SCAN single point with band energies, 7 runs (24 atoms, 108 k-points): from 22 s (bands at 45 k-points) to 1.9 min (bands at 636 k-points) on 16 vCPUs (AMD EPYC), summing to 7.2 min.", "BoltzTraP2, band interpolation and Boltzmann transport, 4 runs (24 atoms, 12 bands): from 3 s (45 irreducible k-points) to 4 s (636 irreducible k-points) on 4 vCPUs (AMD EPYC), summing to 13 s.", "Together these used 1.9 vCPU-hours."]}}